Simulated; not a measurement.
{"formula": "Co2In2Ga", "space_group": "Immm", "property": "electric field gradients and quadrupole couplings", "method": {"name": "r²SCAN", "program": "dft", "known_error": "In our tests on 74 crystals, none a known magnet or with a U, 83 quadrupole couplings lay typically 10% from the measured ones, but small ones can be far off, and in four salts with nearly degenerate d orbitals Fe's Mössbauer splittings were mostly 1.6 to 3 times too large."}, "notes": ["The gradients are for atoms at rest. Vzz is the tensor's principal value of largest size. A coupling is the size of eQVzz/h, for the isotope's tabulated quadrupole moment Q (Stone, IAEA, INDC(NDS)-0833, 2021).", "Spin–orbit coupling is left out, which can move the gradients at and beside In. In our tests it moved some heavy elements' by next to nothing, and Bi's in Bi₂Se₃ by over half.", "The gradients are those of the magnetic state, whose order, uneven filling of the orbitals or slight distortion can give a site a gradient or an asymmetry that the structure's symmetry forbids. Where it makes a site's atoms differ, the largest is given. An NQR line leaves out the hyperfine field of that order, which would split it.", "The remaining notes are on the crystal's structure and ground state.", "r²SCAN puts the magnetic metals Cr, Fe and Co too low in energy beside many of their compounds, so one that has been made can seem unstable, most of all where that element is among its competing phases.", "r²SCAN can give a metal moments that are too large, or that the real one lacks, and can choose the wrong order."], "caution": "Some of these results are doubtful; see the notes after them.", "structure": {"cell": {"a": 3.977, "b": 5.003, "c": 8.108}, "sites": [["Co", "4g", 0, 0.2627, 0], ["In", "4i", 0, 0, 0.3025], ["Ga", "2b", 0, 0.5, 0.5]], "relaxed_in": "r²SCAN", "starting_structure": "a calculated one from the Alexandria database"}, "values": {"sites": {"Co": {"Vzz_1e21_V_per_m2": -2.49, "asymmetry": 0.69, "isotope": "59Co", "quadrupole_coupling_size_MHz": 25.3, "highest_NQR_line_MHz": 5.15}, "In": {"Vzz_1e21_V_per_m2": 8.37, "asymmetry": 0.53, "isotope": "115In", "quadrupole_coupling_size_MHz": 156, "highest_NQR_line_MHz": 25.4}, "Ga": {"Vzz_1e21_V_per_m2": 15.1, "asymmetry": 0.82, "Vzz_axis": "along c", "isotope": "69Ga", "quadrupole_coupling_size_MHz": 62.5, "highest_NQR_line_MHz": 34.5}}}, "ground_state": {"method": "r²SCAN", "program": "dft", "energy_above_hull_meV_per_atom": 69, "magnetic_order": "ferromagnetic"}, "notes_on_the_results": {"notes": ["By Löwdin's projections, Ga's p orbital along the axis of Vzz holds 0.57 electrons, and the two across it 0.85 each on average. These counts move charge from anions to cations, so they compare only between sites with like neighbours, and to about 0.03 electron. In our tests such counts followed large changes of a gradient, but not always those of about 10%.", "At Co and In, a coarser mesh of k-points may change the gradient by up to a quarter, or by 0.04 × 10²¹ V/m² where it is small.", "Where the asymmetry is near 1, Vzz's sign and axis say little."]}, "run_times": {"this_property": ["r²SCAN single point with electric field gradients, 2 runs (5 atoms, spin-polarised): 32 s (2,400 k-points) and 97 s (6,144 k-points) on 16 vCPUs (AMD EPYC).", "r²SCAN single point (5 atoms, 2,048 k-points, spin-polarised): 37 s on 16 vCPUs (AMD EPYC).", "Together these used 44 vCPU-minutes."]}}